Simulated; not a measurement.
{"material": "amorphous SiO₂/largely crystalline HfO₂ with an oxide layer of Mo, at 3.6×10¹⁴ cations/cm²", "family": "thinner and thicker dipole layers between amorphous silica and largely crystalline hafnia", "design": {"dopant": "Mo", "codopant": null, "share": 50, "cations": 4}, "added_cations_1e14_per_cm2": {"Mo": 3.63}, "method": "Learned potentials made this structure. NEP89 quenched the two films, and PET-MAD relaxed them, and then, with every mass set to 25 u, melted the middle of the stack at 5000 K, held it at 3200 K for 4.5 ps, cooled it to 1400 K in 9 ps and then to 100 K, and relaxed it. r²SCAN at 500 eV (PAW, Γ point, dipole correction) then relaxed it for up to 12 steps, towards 0.12 eV/Å. Atoms tagged 0 stayed where the potentials put them, and those tagged 2 moved as one body. The undoped stacks' and crystalline oxides' values were calculated beforehand in the DFT code, with the same PAW files. A threshold shift is the vacuum step of a blank, which is the same stack with a layer of HfO₂, less this stack's. The blank's layer has as many cations as this one. What HSE06 adds to the blank is taken from a blank with eight. No cell was tested for whether bonds still join the silica to the hafnia.", "check_against_measurements": "At this dose the method failed its check. With La, Al and Y, mean shifts from the blank were 0.165 V off, where predicting no shift gives 0.166, though the three came out in the measured order. From the stack with no layer, which wasn't the check's zero, they were 0.05 V off. The measured values were interpolated or scaled from other doses, and the other elements and quantities are unchecked at this one. No measured shift was compared for Mo.", "limits": "There is no silicon channel, gate metal or fixed charge, and the layer was put at the interface by hand. The potentials have no explicit long-range electrostatics. PET-MAD's energies favour large dipoles more than r²SCAN's do, so it probably exaggerates differences between layers. The slab's free faces can set its gap. The melt's height is fixed by an assumed volume for each oxide, which the added thickness mostly repeats.", "note": "This is one small glass. Its step scatters from glass to glass by 0.6 to 1.2 V, depending on the layer, so only the mean of many is a prediction. A state's shares are as the DFT code divides it among the atoms, and another division would give other shares.", "zero_of_the_shifts": "The blank only adds HfO₂ to HfO₂, which should shift nothing, yet its vacuum step lies 0.21 ± 0.05 V from that of the stack with no layer, for an unknown cause. So the zero of these shifts is unsure by about that much, and those from the blank were mostly more negative than the measured ones. This layer's mean shift is negative from the blank and positive from the stack with no layer, so the calculation doesn't show which way it moves a threshold.", "r2SCAN": {"vacuum_step_hafnia_less_silica_eV": -0.61, "slab_gap_eV": 2.024, "highest_filled_state_shares": {"O": 0.95, "Si": 0.0, "Hf": 0.05, "Mo": 0.0}, "lowest_empty_state_shares": {"O": 0.36, "Si": 0.01, "Hf": 0.01, "Mo": 0.61}, "threshold_shift_V": -0.77, "largest_force_left_eV_per_angstrom": 0.117, "dopants": {"Mo": {"effective_coordination_number": 4.1, "oxygen_bond_angstrom": 1.798, "share_of_its_oxygens_on_Si": 0.35, "share_of_its_oxygens_on_Hf": 0.29}}, "Si_O_Si_bridges": 43, "oxygens_on_one_Si": 10, "O_O_bonds": 0}, "structure_from_the_learned_potentials": {"cell_angstrom": [10.5, 10.5, 29.0], "elements": "O O Si O O O O O O O Si O O O Si Si O O Si Si O O Si Si O O Si O Si Si O Si Si Si Si Si O Si Si O Si O Si O O O O O Si O O O O O O Si O O O O O O O Si O O Si O O O O O Hf O O Hf O O O O O Hf Hf Hf O Hf O O O O Hf O O O Hf O O Hf Hf O O O O O O O Hf O O O Hf Hf Hf O O O O O O O O Hf O O O Hf Hf Hf O Hf O Hf O O Hf O O O O Hf Hf Hf O O Mo O Mo O Mo O O O Mo O O O O O O O", "tags": "0101110100101101000010010111110001110000000001010000111101111101111110002112122122111122222122111122112112122111211221212211211212222112112212211111111111111111", "positions_angstrom": [[8.918, 8.432, 8.469], [3.407, 1.65, 11.892], [9.775, 1.052, 7.236], [7.711, 10.048, 10.182], [9.84, 8.678, 10.729], [5.524, 0.4, 11.203], [4.837, 8.443, 8.067], [0.094, 6.16, 13.297], [6.283, 1.078, 8.683], [0.777, 1.049, 6.648], [8.885, 0.189, 14.314], [5.702, 6.305, 5.639], [0.554, 0.497, 11.241], [5.27, 6.435, 10.056], [7.134, 6.383, 6.511], [1.066, 0.999, 14.869], [3.78, 4.45, 5.384], [2.109, 9.531, 5.523], [1.842, 8.138, 6.365], [5.511, 2.351, 8.037], [6.841, 0.455, 17.979], [2.535, 3.349, 7.338], [4.111, 5.93, 6.035], [8.35, 3.48, 10.492], [6.579, 3.515, 7.815], [9.22, 10.056, 12.861], [0.227, 1.646, 10.128], [4.232, 4.743, 11.842], [10.411, 9.638, 11.86], [8.446, 8.638, 9.967], [4.159, 5.885, 7.658], [8.142, 3.76, 7.537], [2.794, 3.078, 8.907], [2.916, 2.741, 12.988], [2.715, 4.89, 11.27], [1.295, 7.062, 12.731], [8.94, 2.442, 6.936], [2.239, 0.499, 6.221], [9.228, 8.556, 6.879], [8.087, 7.658, 6.109], [5.133, 6.892, 8.502], [8.111, 5.044, 6.512], [3.501, 2.99, 6.073], [4.367, 2.756, 9.106], [4.866, 2.257, 6.563], [9.834, 2.829, 10.861], [2.849, 6.98, 5.716], [7.542, 4.797, 11.045], [3.508, 9.333, 8.397], [3.264, 0.193, 7.503], [6.653, 6.576, 8.053], [2.259, 8.384, 7.934], [7.599, 7.423, 10.577], [2.066, 6.358, 11.5], [1.947, 3.805, 12.234], [3.946, 0.141, 11.415], [0.204, 7.961, 6.421], [2.585, 4.484, 9.728], [7.37, 2.208, 10.7], [6.11, 6.26, 12.47], [3.31, 9.007, 16.04], [2.045, 2.103, 14.188], [8.663, 4.085, 9.048], [6.726, 0.802, 10.222], [3.479, 9.892, 9.978], [1.025, 8.615, 12.442], [6.661, 6.185, 10.945], [1.672, 2.097, 9.53], [0.328, 9.677, 17.803], [9.102, 10.183, 6.626], [2.8, 1.732, 5.291], [9.939, 0.973, 8.855], [10.331, 7.908, 23.283], [6.398, 2.865, 15.9], [8.373, 0.076, 20.133], [6.83, 2.66, 23.285], [8.124, 3.093, 19.471], [1.583, 3.954, 23.657], [3.33, 1.185, 21.896], [5.484, 10.492, 20.094], [10.329, 9.16, 21.699], [3.33, 2.659, 23.283], [6.133, 0.738, 16.12], [0.164, 8.757, 19.662], [1.6, 4.704, 19.775], [6.822, 5.612, 19.402], [8.581, 1.514, 23.709], [3.33, 6.436, 21.898], [6.832, 6.435, 21.897], [8.579, 9.203, 23.657], [8.581, 5.323, 22.184], [6.342, 7.434, 19.059], [10.331, 6.438, 21.893], [1.579, 1.512, 23.708], [2.978, 2.874, 16.326], [3.614, 9.743, 12.712], [2.835, 2.235, 18.3], [9.943, 3.876, 19.563], [3.331, 7.909, 23.284], [5.08, 1.513, 23.709], [8.86, 8.329, 18.746], [7.436, 8.173, 13.739], [10.33, 1.186, 21.897], [2.287, 7.177, 14.065], [3.316, 4.622, 17.664], [5.081, 6.763, 23.709], [1.516, 5.666, 17.915], [6.83, 9.158, 21.701], [10.33, 3.91, 21.703], [1.59, 10.052, 14.492], [6.936, 9.256, 19.493], [9.566, 8.329, 16.843], [6.832, 7.908, 23.284], [8.679, 5.527, 20.126], [1.49, 10.268, 20.049], [5.076, 3.954, 23.658], [8.577, 3.955, 23.659], [1.222, 7.286, 19.019], [6.831, 1.186, 21.897], [5.248, 2.723, 19.291], [8.583, 6.762, 23.709], [5.08, 0.073, 22.184], [0.413, 6.911, 16.332], [10.04, 1.345, 14.496], [3.33, 3.909, 21.699], [1.317, 0.897, 18.411], [6.818, 1.677, 19.69], [1.579, 0.073, 22.182], [4.974, 5.218, 20.073], [5.08, 5.323, 22.185], [5.08, 9.203, 23.657], [8.579, 0.074, 22.184], [6.83, 3.908, 21.701], [4.292, 1.405, 15.986], [3.611, 3.769, 19.531], [1.578, 9.204, 23.655], [7.402, 0.739, 14.553], [7.205, 4.922, 17.574], [3.33, 9.158, 21.7], [10.33, 2.659, 23.285], [0.075, 5.389, 15.102], [1.58, 5.324, 22.185], [1.579, 6.763, 23.709], [8.842, 2.505, 16.961], [5.366, 4.813, 13.424], [3.942, 3.56, 14.044], [7.847, 3.731, 16.377], [8.779, 4.526, 15.031], [3.156, 8.801, 14.373], [10.277, 4.776, 17.79], [0.124, 2.09, 19.192], [4.783, 8.044, 14.205], [6.57, 7.682, 15.074], [6.13, 9.162, 16.023], [5.808, 5.779, 14.942], [9.208, 9.6, 15.464], [7.951, 7.184, 16.172], [1.597, 4.406, 15.778], [6.54, 3.655, 13.231], [1.386, 1.485, 16.396]]}, "structure_after_r2SCAN": {"cell_angstrom": [10.5, 10.5, 29.0], "elements": "O O Si O O O O O O O Si O O O Si Si O O Si Si O O Si Si O O Si O Si Si O Si Si Si Si Si O Si Si O Si O Si O O O O O Si O O O O O O Si O O O O O O O Si O O Si O O O O O Hf O O Hf O O O O O Hf Hf Hf O Hf O O O O Hf O O O Hf O O Hf Hf O O O O O O O Hf O O O Hf Hf Hf O O O O O O O O Hf O O O Hf Hf Hf O Hf O Hf O O Hf O O O O Hf Hf Hf O O Mo O Mo O Mo O O O Mo O O O O O O O", "tags": "0101110100101101000010010111110001110000000001010000111101111101111110002112122122111122222122111122112112122111211221212211211212222112112212211111111111111111", "positions_angstrom": [[8.918, 8.432, 8.469], [3.369, 1.444, 11.969], [9.775, 1.052, 7.236], [7.771, 10.06, 10.189], [9.857, 8.602, 10.741], [5.563, 0.407, 11.184], [4.837, 8.443, 8.067], [0.309, 6.013, 13.278], [6.283, 1.078, 8.683], [0.777, 1.049, 6.648], [9.184, -0.169, 14.491], [5.702, 6.305, 5.639], [0.576, 0.417, 11.199], [5.274, 6.422, 10.055], [7.134, 6.383, 6.511], [1.32, 0.799, 15.0], [3.78, 4.45, 5.384], [2.109, 9.531, 5.523], [1.842, 8.138, 6.365], [5.511, 2.351, 8.037], [7.08, 0.05, 18.23], [2.535, 3.349, 7.338], [4.111, 5.93, 6.035], [8.398, 3.477, 10.499], [6.579, 3.515, 7.815], [9.448, 9.882, 12.964], [0.255, 1.604, 10.129], [4.486, 4.473, 11.778], [10.538, 9.521, 11.846], [8.462, 8.621, 9.983], [4.159, 5.885, 7.658], [8.142, 3.76, 7.537], [2.794, 3.078, 8.907], [3.065, 2.572, 13.091], [2.946, 4.756, 11.36], [1.484, 6.974, 12.759], [8.94, 2.442, 6.936], [2.239, 0.499, 6.221], [9.228, 8.556, 6.879], [8.087, 7.658, 6.109], [5.133, 6.892, 8.502], [8.111, 5.044, 6.512], [3.501, 2.99, 6.073], [4.367, 2.756, 9.106], [4.866, 2.257, 6.563], [9.882, 2.811, 10.854], [2.849, 6.98, 5.716], [7.606, 4.809, 11.035], [3.508, 9.333, 8.397], [3.264, 0.193, 7.503], [6.653, 6.576, 8.053], [2.259, 8.384, 7.934], [7.56, 7.442, 10.59], [2.426, 6.26, 11.658], [2.15, 3.733, 12.402], [4.019, 0.024, 11.421], [0.204, 7.961, 6.421], [2.605, 4.423, 9.82], [7.411, 2.208, 10.683], [6.14, 6.16, 12.495], [3.581, 9.157, 15.992], [2.228, 2.004, 14.364], [8.663, 4.085, 9.048], [6.769, 0.803, 10.209], [3.501, 9.846, 9.979], [1.2, 8.486, 12.308], [6.662, 6.164, 10.96], [1.693, 2.062, 9.516], [0.46, 9.295, 17.975], [9.102, 10.183, 6.626], [2.8, 1.732, 5.291], [9.939, 0.973, 8.855], [10.553, 7.272, 23.557], [7.07, 2.517, 16.036], [8.763, -0.748, 20.397], [7.052, 2.025, 23.56], [8.488, 2.307, 19.86], [1.806, 3.318, 23.931], [3.553, 0.549, 22.17], [5.713, 9.95, 20.346], [10.551, 8.524, 21.974], [3.553, 2.023, 23.557], [6.454, 0.463, 16.362], [0.105, 8.438, 19.878], [1.809, 4.252, 20.104], [7.028, 5.046, 19.682], [8.803, 0.879, 23.984], [3.553, 5.8, 22.172], [7.054, 5.799, 22.171], [8.801, 8.568, 23.932], [8.803, 4.687, 22.459], [6.548, 6.871, 19.372], [10.554, 5.802, 22.168], [1.802, 0.877, 23.982], [3.216, 2.55, 16.663], [3.855, 9.507, 12.663], [3.156, 1.737, 18.55], [10.2, 3.258, 19.87], [3.553, 7.274, 23.559], [5.302, 0.877, 23.983], [8.923, 7.858, 18.738], [7.568, 7.979, 13.881], [10.552, 0.551, 22.171], [2.346, 7.134, 14.188], [3.471, 4.215, 18.011], [5.303, 6.127, 23.984], [1.601, 5.242, 18.212], [7.052, 8.523, 21.975], [10.552, 3.274, 21.977], [1.82, 9.941, 14.355], [7.154, 8.693, 19.716], [9.809, 7.903, 16.958], [7.054, 7.272, 23.558], [8.867, 4.873, 20.403], [1.678, 9.708, 20.267], [5.298, 3.318, 23.932], [8.799, 3.319, 23.934], [1.076, 6.859, 19.22], [7.053, 0.55, 22.172], [5.529, 2.345, 19.481], [8.805, 6.127, 23.984], [5.303, -0.563, 22.459], [0.611, 6.434, 16.528], [10.255, 1.06, 14.749], [3.552, 3.274, 21.974], [1.667, 0.336, 18.61], [6.932, 1.173, 19.973], [1.801, -0.562, 22.456], [5.168, 4.692, 20.363], [5.302, 4.688, 22.459], [5.302, 8.568, 23.932], [8.801, -0.562, 22.458], [7.052, 3.272, 21.976], [4.715, 1.374, 16.189], [3.789, 3.303, 19.812], [1.801, 8.568, 23.93], [7.689, 0.298, 14.808], [7.604, 4.39, 17.894], [3.553, 8.522, 21.974], [10.553, 2.023, 23.56], [0.583, 5.128, 15.056], [1.802, 4.688, 22.459], [1.801, 6.127, 23.984], [9.322, 1.985, 17.289], [5.583, 4.616, 13.443], [4.269, 3.297, 13.966], [8.477, 3.319, 16.7], [9.402, 4.166, 15.344], [3.391, 8.698, 14.37], [10.473, 4.217, 18.104], [0.57, 1.565, 19.451], [4.928, 7.818, 14.294], [6.74, 7.422, 15.218], [6.281, 8.878, 16.195], [5.912, 5.583, 14.982], [9.602, 9.131, 15.488], [8.109, 6.845, 16.246], [1.969, 4.142, 15.992], [6.894, 3.608, 13.276], [1.725, 1.069, 16.565]]}, "run_times": ["melt and quench of 2 cells with the learned potential PET-MAD, 64 runs (160 atoms): 2,015 to 5,347 s each on 4 vCPUs (AMD EPYC, Intel Xeon).", "r²SCAN relaxation, 128 runs (160 atoms): 120 to 696 s each on 16 vCPUs (AMD EPYC, Intel Xeon).", "HSE06 single point, 4 runs (160 atoms): 704 to 788 s each on 16 vCPUs (AMD EPYC, Intel Xeon)."]}